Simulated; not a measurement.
{"formula": "Bi3O5", "space_group": "P-1", "property": "spin–orbit splittings at the band edges", "method": {"name": "r²SCAN with spin–orbit coupling", "program": "dft", "known_error": "In our tests on 11 semiconductors with no atom heavier than tellurium, r²SCAN's split-off energies were typically 5% under the measured ones (in Carrier and Wei, arXiv:cond-mat/0403409), while its gaps are usually too narrow, and its spin splittings have had only one test against measurement (Sakano et al., arXiv:1205.3005)."}, "notes": ["The bands, and so the gap, were made self-consistent with spin–orbit coupling, with no atom moved.", "The crystal has an inversion, which with time reversal keeps every level twofold, so no band's spins are split.", "Coordinates of k are in the reciprocal axes of the conventional cell.", "The remaining notes are on the crystal's structure and ground state.", "The gap in r²SCAN is typically 20 to 30% too narrow, by our tests."], "values": {"r²SCAN_gap_without_the_coupling_eV": 1.52, "r²SCAN_gap_with_the_coupling_eV": 1.46, "valence_top_at": "zone-boundary point k = (0.5, 0, 0)", "conduction_bottom_at": "near k = (−0.08, 0.34, 0.44)", "valence_spin_splitting_meV": 0, "valence_spin_splitting_coefficient_α_eV_Å": 0, "conduction_spin_splitting_meV": 0, "conduction_spin_splitting_coefficient_α_eV_Å": 0}, "structure": {"cell": {"a": 5.748, "b": 6.689, "c": 8.087, "alpha": 69.87, "beta": 89.49, "gamma": 67.78}, "sites": [["Bi", "1a", 0, 0, 0], ["Bi", "1b", 0, 0, 0.5], ["Bi", "2i", 0.2915, 0.4031, 0.1604], ["Bi", "2i", 0.3288, 0.3581, 0.6457], ["O", "2i", 0.0712, 0.3017, 0.9735], ["O", "2i", 0.096, 0.3402, 0.3839], ["O", "2i", 0.1451, -0.0024, 0.768], ["O", "2i", 0.3573, 0.7228, 0.1444], ["O", "2i", 0.3922, 0.6845, 0.5502]], "relaxed_in": "r²SCAN", "starting_structure": "a calculated one from the Alexandria database"}, "ground_state": {"method": "r²SCAN", "program": "dft", "energy_above_hull_meV_per_atom": 64, "magnetic_order": "none"}, "notes_on_the_results": {"notes": ["Without the coupling, neither edge is a threefold level that lies clear of the other bands, so no split-off energy is given."]}, "run_times": {"this_property": ["r²SCAN+SOC single point with band energies (16 atoms, 48 k-points, with a search for the band edges over many further k-points): 20 s on 16 vCPUs (AMD EPYC)."]}}